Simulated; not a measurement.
{"formula": "Ti3Co2Ni", "space_group": "P4/mmm", "property": "magnetic moments under pressure", "method": {"name": "r²SCAN, from cells of slightly less and more volume with the shape and atoms relaxed, at 0 K", "program": "dft", "known_error": "In our tests of r²SCAN on three strongly magnetic metals, the net moment's fall with pressure was within 12% of the measured one in two of them, but three times too small in YFe₂, and in 29 crystals whose d ln m/d ln V was 1 or more, another meta-GGA found no magnetic order in half, and typically differed by a factor of two in the rest."}, "notes": ["The remaining notes are on the crystal's structure and ground state.", "r²SCAN puts the magnetic metals Cr, Fe and Co too low in energy beside many of their compounds, so one that has been made can seem unstable, most of all where that element is among its competing phases.", "r²SCAN can give a metal moments that are too large, or that the real one lacks, and can choose the wrong order."], "caution": "Some of these results are doubtful; see the notes after them.", "values": {"log_moment_slope_with_log_volume": 1.95, "hydrostatic_bulk_modulus_GPa": 165}, "structure": {"cell": {"a": 2.994, "c": 8.933}, "sites": [["Ti", "1a", 0, 0, 0], ["Ti", "2g", 0, 0, 0.3326], ["Co", "2h", 0.5, 0.5, 0.1686], ["Ni", "1d", 0.5, 0.5, 0.5]], "relaxed_in": "r²SCAN", "starting_structure": "a calculated one from the Alexandria database"}, "ground_state": {"method": "r²SCAN", "program": "dft", "energy_above_hull_meV_per_atom": 31, "magnetic_order": "antiferromagnetic"}, "notes_on_the_results": {"notes": ["With 2% less and more volume (steps of 0.02 in ln V), and the shape and atoms relaxed, in the same magnetic order, the pressure changes by +3.44 and −3.16 GPa, which is a bulk modulus of 165 GPa. Each 1% of volume changes a by 0.34% and c by 0.32%.", "The integral of the spin density's size, which is 0.67 μB per atom, changes by −3.84% when squeezed and by +3.95% when stretched, so d ln m/d ln V is 1.95.", "Its elastic constants didn't settle whether the structure is mechanically stable, and these results are for it with its symmetry kept."]}, "run_times": {"this_property": ["r²SCAN relaxation in a fixed cell, 7 runs (12 atoms, 576 k-points, spin-polarised): from 32 s (3 steps) to 94 s (4 steps) on 16 vCPUs (Intel Xeon), summing to 7.6 min."]}}